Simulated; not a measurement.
{"formula": "MoBr3", "space_group": "Pmmn", "property": "relaxed structure and ground state", "method": {"name": "PBE", "program": "dft", "in_general": "The crystal is relaxed with density functional theory in a plane-wave PAW code, using PBE, a GGA functional, with spin. DFT starts from a learned potential's guess (PET-MAD or PET-OMat) where that lies near the starting structure, and from the starting structure too where the guess goes far. A few collinear magnetic orders are tried wherever a moment survives, and the relaxation keeps the starting symmetry unless such an order lowers it. All this is at 0 K, for perfectly ordered crystals, without zero-point energy, spin–orbit coupling, a Hubbard U or long-range dispersion forces."}, "caution": "Some of these results are doubtful; see the notes after them.", "values": {"volume_Å3_per_atom": 37.46, "density_g_per_cm3": 3.72, "formation_energy_eV_per_atom": -0.599, "band_gap_eV": 1.43, "least_direct_gap_eV": 1.52, "magnetic_order": "antiferromagnetic", "net_spin_moment_μB_per_formula_unit": 0.0, "largest_atomic_spin_moment_μB": 1.61}, "structure": {"origin_choice": 2, "cell": {"a": 6.127, "b": 12.981, "c": 7.535}, "sites": [["Mo", "4f", 0.0241, 0.25, 0.2414], ["Br", "2a", 0.25, 0.25, 0.9533], ["Br", "2b", 0.25, 0.75, 0.4911], ["Br", "4e", 0.25, 0.1051, 0.3855], ["Br", "4e", 0.25, 0.6156, 0.8922]], "relaxed_in": "PBE", "starting_structure": "a measured one from the Crystallography Open Database", "before_relaxation": {"space_group": "Pmmn", "origin_choice": 2, "cell": {"a": 6.077, "b": 11.442, "c": 6.605}, "sites": [["Mo", "4f", 0.0135, 0.25, 0.2461], ["Br", "2a", 0.25, 0.25, 0.9273], ["Br", "2b", 0.25, 0.75, 0.4427], ["Br", "4e", 0.25, 0.0896, 0.4069], ["Br", "4e", 0.25, 0.5955, 0.9082]]}}, "measured": ["Measured at 298 K: a = 6.077 Å, b = 11.442 Å and c = 6.605 Å (Merlino et al., Chemistry of Materials, 2004; COD 4000455). The relaxed volume is 30.5% larger. In the measured cell, the relaxed fractional coordinates put the farthest atom 0.32 Å from its measured place. One Mo atom's nearest Mo in the measured crystal lies at 2.87 Å, and in the relaxed one those two lie 2.77 Å apart. Either the calculation or the measurement may be at fault, since published coordinates are often much less sure than the cell."], "notes_on_the_results": {"notes": ["Relaxed MoBr₃: space group Pmmn, 16 atoms in the primitive cell, 37.46 Å³ per atom, 3.72 g/cm³", "Neighbours: Mo has 6 Br (1 at 2.57, 2 at 2.58 and 3 at 2.62 Å) and 1 Mo at 2.77 Å [MoBr₆ octahedron, angles 83 to 94°]. Br1 has 2 Mo at 2.57 Å (65° apart). Br2 has 2 Mo at 2.62 Å (80° apart). Br3 has 2 Mo at 2.58 Å (65° apart). Br4 has 2 Mo at 2.62 Å (80° apart).", "The strongest bonds, judged by their lengths, form chains, and the shortest contact between those is Br–Br at 4.45 Å.", "DFT ends in this structure both from the starting structure and from a learned potential's guess.", "Formation energy: −0.599 eV per atom, from bcc Mo (space group Im-3m) and solid Br₂ (space group Cmce).", "Magnetism: antiferromagnetic, with no net moment. Spins are opposed in all of the Mo–Mo pairs at 2.77 Å and in all at 3.36 Å. The spins form alternating (110) layers, 2.5 to 3.0 Å apart. The moments within atomic spheres, whose radii are about 0.4 of each atom's shortest bond and so grow with it, are Mo ±1.61 μB.", "This is the lowest state found from 23 collinear starts. On the structure relaxed from parallel spins, rougher runs with fewer k-points give the states these energies in meV per Mo, by the share of Mo–Mo pairs that are opposed: all at 2.79 Å, half at 7.46 Å and all at 7.54 Å, −63; all at 2.79 Å, half at 7.46 Å and none at 7.54 Å, −63; all at 2.79 Å, none at 7.46 Å and all at 7.54 Å, −63; this order (all at 2.79 Å, all at 7.46 Å and none at 7.54 Å), −62; parallel, 0. With each relaxed and with the full k-points, this state lies 66 meV per Mo below parallel spins. The order that is lowest in the list ends 0.1 meV per Mo above this one. The list leaves out further states, from −62 up.", "Band gap (PBE): 1.43 eV, indirect, from Γ to the zone-boundary point k = (0.5, 0.5, 0). The least direct gap is 1.52 eV, at the zone-boundary point k = (0.5, 0.5, 0). Here k is in the reciprocal axes of the conventional cell."], "on_the_method": {"caveats": ["Its layers, chains or molecules are all but unbound in this functional, so its volume probably depends on where the relaxation stopped."]}}, "run_times": {"this_calculation": ["PBE single point, 41 runs: from 7 s (16 atoms, 24 k-points, light settings) to 23 s (32 atoms, 12 k-points, spin-polarised, light settings) on 4 vCPUs (AMD EPYC), summing to 10 min.", "PBE single point, 26 runs (spin-polarised): from 7 s (32 atoms, 15 k-points, light settings) to 64 s (32 atoms, 32 k-points, light settings) on 16 vCPUs, summing to 6.2 min.", "PBE relaxation, 2 runs (16 atoms): 12 s (36 k-points, 2 steps) and 40 s (48 k-points, 10 steps) on 4 vCPUs (AMD EPYC).", "PBE relaxation, 23 runs: from 6 s (16 atoms, 18 k-points, spin-polarised, 2 steps) to 93 s (32 atoms, 24 k-points, spin-polarised, 13 steps) on 16 vCPUs, summing to 11 min.", "PBE single point (16 atoms, 24 k-points, spin-polarised, light settings): 43 s on 4 vCPUs (AMD EPYC).", "PBE single point (16 atoms, 24 k-points, spin-polarised, light settings): 52 s on 16 vCPUs (AMD EPYC).", "PBE single point with band energies, 3 runs (16 atoms, 80 k-points, spin-polarised): from 19 s (bands at 10 k-points) to 28 s (bands at 30 k-points) on 16 vCPUs (AMD EPYC), summing to 69 s.", "Together these used 5.9 vCPU-hours."]}}